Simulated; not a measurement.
{"formula": "Y2NiAl6Si4", "space_group": "R-3m", "property": "relaxed structure and formation energy", "method": {"name": "r²SCAN", "program": "dft", "known_error": "On alloys and other crystals with few anions or none in our tests, it missed measured formation enthalpies by 0.05 eV per atom and volumes by 1.5% on average. Its competing phases and elements may have used any of our builds. Put on one zero, their energies agreed within 0.13 meV per atom in nine of ten, but about one magnetic run in fifty ended in another state."}, "notes": ["A learned potential took the relaxation's first steps, and DFT finished it. No distortion of lower symmetry was looked for, except any that an order of spins or orbitals brings, so the crystal may be unstable against one.", "The hull is built from a list of measured and predicted phases of these elements, in the same method. Most of those were relaxed by a learned potential and then loosely by DFT, which in a few left the potential's cell as it was.", "In our tests the cohesive energies of 22 transition metals missed by 0.4 eV per atom on average, and a compound carries its elements' errors in proportion.", "The states at the Fermi level are averaged over about 0.1 eV.", "A label such as Al1 counts that element's sites, in the structure's order.", "The formation energy is relative to hcp Y (ferromagnetic in r²SCAN, unlike the real metal; the moments lower that metal by about 40 meV per Y atom), ferromagnetic fcc Ni, fcc Al and diamond Si.", "Our list of phases has no other structure of this formula, so none was compared."], "structure": {"cell": {"a": 4.095, "c": 50.591}, "sites": [["Y", "6c", 0, 0, 0.4325], ["Ni", "3a", 0, 0, 0], ["Al", "6c", 0, 0, 0.047], ["Al", "6c", 0, 0, 0.1847], ["Al", "6c", 0, 0, 0.3201], ["Si", "6c", 0, 0, 0.1346], ["Si", "6c", 0, 0, 0.2678]], "relaxed_in": "r²SCAN", "before_relaxation": {"source": "a calculated one, made by putting other elements into a structure from the Materials Project or the Crystallography Open Database and relaxing it with the learned potential PET-OMat", "space_group": "R-3m", "cell": {"a": 4.137, "c": 49.807}, "sites": [["Y", "6c", 0, 0, 0.4331], ["Ni", "3a", 0, 0, 0], ["Al", "6c", 0, 0, 0.0481], ["Al", "6c", 0, 0, 0.1854], ["Al", "6c", 0, 0, 0.3199], ["Si", "6c", 0, 0, 0.1347], ["Si", "6c", 0, 0, 0.2672]]}}, "values": {"formation_energy_eV_per_atom": -0.462, "energy_above_hull_meV_per_atom": 0, "cohesive_energy_eV_per_atom": 4.55, "band_gap_eV": 0.0, "states_at_fermi_level_per_eV_per_atom": 0.21, "unenhanced_sommerfeld_coefficient_mJ_per_K2_per_mol_of_atoms": 0.5, "density_g_per_cm3": 3.46, "volume_Å3_per_atom": 18.84, "magnetic_order": "none", "dimensions_of_bonding": 3, "is_polar": false, "nearest_neighbours_Å": {"Ni–Al": 2.38, "Al–Si": 2.47, "Y–Si": 2.91}, "neighbours": {"Y": "6 Si (3 at 2.91 and 3 at 2.97 Å) and 6 Al (3 at 3.44 and 3 at 3.54 Å)", "Ni": "8 Al (2 at 2.38 and 6 at 2.46 Å) [cube]", "Al1": "1 Ni at 2.38 Å, 3 Si at 2.54 Å and 3 Al at 2.92 Å", "Al2": "4 Si (3 at 2.47 and 1 at 2.53 Å), 3 Al at 2.99 Å and 3 Y at 3.44 Å", "Al3": "3 Ni at 2.46 Å, 1 Si at 2.65 Å and 6 Al (3 at 2.71 and 3 at 2.92 Å)", "Si1": "4 Al (3 at 2.47 and 1 at 2.53 Å) and 3 Y at 2.97 Å", "Si2": "4 Al (3 at 2.54 and 1 at 2.65 Å) and 3 Y at 2.91 Å"}, "lowest_mixture_of_other_formulas": [{"formula": "YNiAl4Si2", "space_group": "R-3m", "share_of_atoms": 0.615, "formation_energy_eV_per_atom": -0.49, "structure_is_from": "our own calculations"}, {"formula": "YAl2Si2", "space_group": "P-3m1", "share_of_atoms": 0.385, "formation_energy_eV_per_atom": -0.414, "structure_is_from": "the Materials Project"}], "energy_above_that_mixture_meV_per_atom": -2}, "notes_on_the_results": {"notes": ["No moments survive from a start with parallel spins."]}, "run_times": {"relaxation_and_ground_state": ["The learned potential PET-OMat, first guess at the structure, which DFT may not use (13 atoms): 7 s on 4 vCPUs (AMD EPYC).", "r²SCAN single point, 4 runs (13 atoms): from 11 s (169 k-points, light settings) to 18 s (400 k-points) on 4 vCPUs (AMD EPYC), summing to 61 s.", "r²SCAN relaxation (13 atoms, 196 k-points, 6 steps): 10 s on 16 vCPUs (AMD EPYC).", "r²SCAN single point with band energies (13 atoms, 200 k-points, bands at 111 k-points): 9 s on 16 vCPUs (AMD EPYC).", "Together these used 9.6 vCPU-minutes."]}}